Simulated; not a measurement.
{"formula": "Sc7Sb2Te2", "space_group": "Imm2", "property": "magnetic ground state among collinear orders", "method": {"name": "r²SCAN", "program": "dft", "known_error": "On metals with no moment on V to Ni or in an f shell in our tests, it told rightly whether a magnet has a net moment or is an antiferromagnet in 4 of 7, gave moments to 7 of 18 that have no magnetic order, and made weak magnets' moments several times too large. Its competing phases and elements may have used one too. Put on one zero, their energies agreed within 0.13 meV per atom in nine of ten, but about one magnetic run in fifty ended in another state."}, "notes": ["The moments are spins alone, and a site's is that within a sphere whose radius is about 0.4 of its atom's shortest bond.", "A label such as Sc1 counts that element's sites, in the structure's order.", "The values with spin–orbit coupling rest on a further run, with no atom moved and the spins started along c. All the others leave it out.", "r²SCAN can give a metal moments that are too large, or that the real one lacks, and can choose the wrong order."], "caution": "Some of these results are doubtful; see the notes after them.", "structure": {"cell": {"a": 4.067, "b": 14.451, "c": 8.946}, "sites": [["Sc", "2a", 0, 0, 0], ["Sc", "4d", 0, 0.1219, 0.403], ["Sc", "4d", 0, 0.3228, 0.6186], ["Sc", "4d", 0, 0.349, 0.2202], ["Sb", "4d", 0, 0.2352, 0.9184], ["Te", "2a", 0, 0, 0.6639], ["Te", "2b", 0, 0.5, 0.7577]], "relaxed_in": "r²SCAN", "starting_structure": "a calculated one from the Alexandria database"}, "values": {"magnetic_order": "antiferromagnetic", "kind_of_order_is_decided_in_this_method": true, "net_moment_μB_per_formula_unit": 0.0, "site_moments_μB": {"Sc1": [0.43, -0.43], "Sc2": [0.06, -0.06], "Sc4": [0.18, -0.18]}, "with_spin_orbit": {"sizes_of_spin_moments_μB": {"Sc": {"from": 0.01, "to": 0.44}}}, "without_it_on_the_same_k_points": {"sizes_of_spin_moments_μB": {"Sc": {"from": 0.01, "to": 0.43}}}, "list_of_orders": [{"order": "spins opposed in half of the Sc1–Sc4 pairs at 3.89 Å and all of the Sc1–Sc1 pairs at 4.07 Å (0.2 to 0.5 μB on only 2/5 of the Sc)", "energy_meV_per_magnetic_atom": -25}, {"order": "the ground state's order (spins opposed in half of the Sc1–Sc4 pairs at 3.89 Å, all of the Sc1–Sc1 pairs at 4.07 Å and all of the Sc4–Sc4 pairs at 4.07 Å)", "energy_meV_per_magnetic_atom": -22}, {"order": "spins opposed in all of the Sc1–Sc1 pairs at 4.07 Å (0.4 μB on only 1/5 of the Sc)", "energy_meV_per_magnetic_atom": -20}, {"order": "parallel spins", "energy_meV_per_magnetic_atom": 0}]}, "ground_state": {"method": "r²SCAN", "program": "dft", "energy_above_hull_meV_per_atom": 69}, "notes_on_the_results": {"notes": ["By their coarse meshes of k-points, the list's energies can be several meV off.", "Spins are opposed in all of the Sc1–Sc1 pairs at 4.07 Å. The spins form alternating (110) layers, 3.9 Å apart. The pairs that Te bridges at over 140° are Sc–Te–Sc at 5.96 Å (161°), all parallel.", "This is the lowest state found from 23 collinear starts. The list's distances and energies, per magnetic atom, are from rougher runs with fewer k-points, on the structure relaxed from parallel spins. With the two compared states relaxed and with the full k-points, this state lies 29 meV per magnetic atom below parallel spins. The order that is lowest in the list ends 4.5 meV per magnetic atom above this one. The list leaves out further states, from +12.0 up. The atoms that count as magnetic here are 1/7 of the Sc."]}}